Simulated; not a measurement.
{"reaction": "InH2Et → InH3 + C2H4", "what": "β-Hydride elimination from Et in ethyldihydridoindium, in the gas", "ligands": {"Et": "ethyl"}, "about": "Each species is calculated as one uncharged molecule in vacuum, in its lowest form found, whatever its form in a real solid, liquid or vapour. Molecules are chosen to fill series, and some have never been made.", "series": ["β-Hydride elimination from Et in MH2Et, in the gas", "β-Hydride elimination from X in InH2X, in the gas", "β-Hydride elimination from Et in InEtZ2, in the gas"], "method": {"program": "The DFT code, in Gaussian basis sets, with all electrons and scalar relativity (X2C).", "structures": "Shapes, conformers and spins were searched with the learned potential OrbMol-v2. The lowest few of each spin were then relaxed in PBE0-D3(BJ), which also gave the harmonic vibrations. That used x2c-TZVPPall on C and H, and the energies' basis on other atoms.", "energies": "Single points on those structures, each with a search for lower electronic states, in x2c-TZVPPall (quadruple zeta from K on) with added diffuse functions, and with no counterpoise correction. Open shells are unrestricted, and so is a singlet where that lowers it. Each species has the spin that is lowest in ωB97M-V, which is the main method. ωB97M(2) is a double hybrid.", "CCSD(T)": "On restricted Hartree–Fock orbitals, in x2c-TZVPPall, plus MP2's change on going to x2c-QZVPPall with added diffuse functions. Hf to Hg instead have cc-pwCVTZ-PP and cc-pwCVQZ-PP, with core potentials. The valence is correlated, with any shells just under it, and the rest is frozen. It isn't extrapolated to a complete basis.", "thermal_terms": "An ideal gas at 1 bar, of rigid rotors with PBE0-D3(BJ)'s unscaled harmonic vibrations. The entropy of modes under about 100 cm⁻¹ is damped by Grimme's formula. Only one conformer counts, so entropies and free energies of floppy molecules are rough. All the methods share these terms, and the spin–orbit shift.", "charges_and_bond_orders": "Intrinsic charges and spin populations come from the DFT code's own form of intrinsic atomic orbitals, and bond orders are Wiberg–Mayer indices in similar orbitals.", "spin_orbit_coupling": "Its shift is that of self-consistent two-component PBE0, in a triple-zeta basis with spin–orbit core potentials on heavy atoms. A light degenerate radical has its first-order lowering instead, and a free F, Cl or Br atom has its hydride's shift plus that lowering (an atom's from the DFT code's built-in PBE atom)."}, "check_against_measurements": "This kind of step is unchecked, as the check had no such case. On 16 measured enthalpies of reductive elimination (of H2, CH4, SiH4 or a halogen, mostly from groups 13 and 14), ωB97M-V is off by a mean of 11 kJ/mol (3.7%), and passes the marks that were set beforehand.", "check_of_the_search": "Of 139 random reactions that were searched again, with 2.5 times the effort and other random starts, 0 of 263 species and 2 of 32 saddles came out over 4 kJ/mol lower. The largest fall in a barrier was 41 kJ/mol (13%). The reaction enthalpies moved by a mean of 0.1 kJ/mol (0.04%). That leaves out 1 whose repeat hadn't ended.", "products_less_reactants": {"enthalpy_at_298_K_kJ_per_mol": {"ωB97M-V": 97.6, "PBE0-D3(BJ)": 111.8, "r²SCAN-D4": 103.7, "ωB97M(2)": 100.8, "CCSD(T)": 97.9}, "agreement": "The 5 values agree on its sign. They span 14 kJ/mol, or 15% of ωB97M-V's.", "its_parts_kJ_per_mol": {"ωB97M-V electronic energy": 115.1, "spin–orbit shift": 0.0, "PBE0-D3(BJ) zero-point energy": -20.5, "heating to 298 K": 3.0}, "PBE0-D3(BJ)_entropy_at_298_K_J_per_mol_K": 123, "ωB97M-V_Gibbs_energy_at_1_bar_kJ_per_mol": {"298 K": 61, "500 K": 35, "700 K": 10}, "D3(BJ)_dispersion's_part_of_PBE0's_value_kJ_per_mol": 6.2}, "barrier": {"path": "One step, in the reactant's spin, in which a hydrogen moves from the ligand's β carbon to the centre, through a four-membered ring. No other mechanism was searched, and one may be faster.", "search": "It's the lowest found in 16 tries with the learned potential OrbMol-v2, refined in PBE0-D3(BJ). It was followed downhill to both sides in PBE0-D3(BJ) too.", "check_against_measurements": "This reaction counts as unchecked, as the check had too few cases like it. A check on 9 measured activation energies (of β-hydride elimination from alkyls of B, Al and Ga, and of the decay of SiH4, Si2H6 and GeH4) missed its marks, as only 5 gave a saddle in PBE0. With ωB97M-V added for such saddles, 9 of the same cases give one, and ωB97M-V is off by a mean of 10 kJ/mol (6.3%), and most on Si2H6, whose saddle lies under its products. Its changes between like molecules are 83% off, and too few are clear for a verdict.", "from_the_separate_reactants_to_the_saddle_without_tunnelling": {"enthalpy_at_298_K_kJ_per_mol": {"ωB97M-V": 145.9, "PBE0-D3(BJ)": 141.5, "r²SCAN-D4": 127.9, "ωB97M(2)": 146.6, "CCSD(T)": 145.8}, "agreement": "The 5 values agree on its sign. They span 19 kJ/mol, or 13% of ωB97M-V's.", "its_parts_kJ_per_mol": {"ωB97M-V electronic energy": 159.2, "spin–orbit shift": 0.2, "PBE0-D3(BJ) zero-point energy": -11.1, "heating to 298 K": -2.4}, "PBE0-D3(BJ)_entropy_at_298_K_J_per_mol_K": -19, "ωB97M-V_Gibbs_energy_at_1_bar_kJ_per_mol": {"298 K": 152, "500 K": 155, "700 K": 157}, "D3(BJ)_dispersion's_part_of_PBE0's_value_kJ_per_mol": -1.1}, "saddle_in_PBE0-D3(BJ)": {"imaginary_wavenumber_cm⁻¹": 889, "breaking": [{"bond": "C–H", "length_Å": 1.684, "order": 0.33}, {"bond": "In–C", "length_Å": 2.378, "order": 0.49}], "forming": [{"bond": "In–H", "length_Å": 1.858, "order": 0.55}], "moving_hydrogen's_intrinsic_charge_e": -0.11, "centre's_intrinsic_charge_e": 0.5, "atoms_Å": "In 0.000 0.000 0.000; H -0.239 1.422 -0.899; H 0.596 -1.583 -0.159; C -0.408 0.481 2.414; C 0.918 0.761 2.058; H -0.637 -0.417 2.975; H -1.418 -0.099 1.197; H -1.112 1.292 2.554; H 1.215 1.786 1.879; H 1.697 0.053 2.306"}}, "rates": {"method": "Transition-state theory for this one path, with no tunnelling or recrossing. It's capped where the step or its reverse would outrun the collisions of hard spheres 5 Å across. It's the forward rate alone, in the high-pressure limit, so a small molecule at a reactor's pressure can be far slower, and a surface far faster. The rates aren't checked against measurements, and an error of 10 kJ/mol changes one 8-fold at 300 °C. The methods share their entropies, whose error can be tenfold too, and isn't in the spread.", "200 °C": {"log10_of_the_rate_per_s": {"ωB97M-V": -4.0, "PBE0-D3(BJ)": -3.6, "r²SCAN-D4": -2.0, "ωB97M(2)": -4.1, "CCSD(T)": -4.0}, "spread_across_methods_in_powers_of_ten": 2.1, "in_ωB97M-V": {"set_by": "the saddle", "ΔH_kJ_per_mol": 145, "log10_of_the_prefactor_of_exp(−ΔH/RT)_per_s": 12.0}}, "300 °C": {"log10_of_the_rate_per_s": {"ωB97M-V": -1.1, "PBE0-D3(BJ)": -0.7, "r²SCAN-D4": 0.5, "ωB97M(2)": -1.2, "CCSD(T)": -1.1}, "spread_across_methods_in_powers_of_ten": 1.7, "in_ωB97M-V": {"set_by": "the saddle", "ΔH_kJ_per_mol": 145, "log10_of_the_prefactor_of_exp(−ΔH/RT)_per_s": 12.1}}, "400 °C": {"log10_of_the_rate_per_s": {"ωB97M-V": 1.0, "PBE0-D3(BJ)": 1.3, "r²SCAN-D4": 2.4, "ωB97M(2)": 0.9, "CCSD(T)": 1.0}, "spread_across_methods_in_powers_of_ten": 1.5, "in_ωB97M-V": {"set_by": "the saddle", "ΔH_kJ_per_mol": 145, "log10_of_the_prefactor_of_exp(−ΔH/RT)_per_s": 12.2}}}, "species": [{"species": "InH2Et", "name": "ethyldihydridoindium", "formula": "C2H7In", "spin": "singlet", "starts_relaxed": {"by the learned potential": 24, "by DFT, until clearly higher": 2}, "in_PBE0-D3(BJ)": {"bonds_to_the_centre": [{"ligand": "H", "count": 2, "distances_Å": {"In–H": 1.733}, "bond_order": 0.92, "relaxed_force_constant_N_per_m": 182, "ligand's_intrinsic_charge_e": -0.19}, {"ligand": "Et", "count": 1, "distances_Å": {"In–C": 2.166}, "bond_order": 0.87, "relaxed_force_constant_N_per_m": 184, "ligand's_intrinsic_charge_e": -0.29}], "angles_degrees": {"C–In–H": [120, 121], "H–In–H": [119]}, "centre's_charge_e": {"intrinsic": 0.68, "Bader": 1.13}, "dipole_moment_D": 0.83, "highest_filled_level_eV": -7.09, "orbital_gap_eV": 5.53, "zero_point_energy_kJ_per_mol": 198.2, "entropy_at_298_K_J_per_mol_K": 325, "strongest_harmonic_infrared_bands_[cm⁻¹,km/mol]": [[355, 56], [450, 65], [604, 182], [631, 74], [1779, 520]], "atoms_Å": "In 0.000 0.000 0.000; H 1.050 0.646 -1.218; H -1.095 -1.279 -0.416; C -0.946 0.115 2.986; C 0.039 0.767 2.025; H -0.773 -0.960 3.077; H -1.979 0.240 2.655; H -0.876 0.540 3.992; H -0.132 1.845 1.959; H 1.068 0.658 2.384"}}, {"species": "InH3", "name": "indium trihydride", "formula": "H3In", "spin": "singlet", "starts_relaxed": {"by the learned potential": 16, "by DFT, until clearly higher": 3}, "in_PBE0-D3(BJ)": {"bonds_to_the_centre": [{"ligand": "H", "count": 3, "distances_Å": {"In–H": 1.725}, "bond_order": 0.94, "relaxed_force_constant_N_per_m": 189, "ligand's_intrinsic_charge_e": -0.18}], "angles_degrees": {"H–In–H": [120]}, "centre's_charge_e": {"intrinsic": 0.55, "Bader": 1.1}, "dipole_moment_D": 0.0, "highest_filled_level_eV": -8.17, "orbital_gap_eV": 6.27, "zero_point_energy_kJ_per_mol": 43.5, "entropy_at_298_K_J_per_mol_K": 229, "strongest_harmonic_infrared_bands_[cm⁻¹,km/mol]": [[603, 333], [622, 185], [1812, 604]], "atoms_Å": "In 0.000 0.000 0.000; H -1.164 -0.651 -1.095; H 1.631 -0.562 -0.040; H -0.467 1.212 1.135"}}, {"species": "C2H4", "name": "ethylene", "formula": "C2H4", "smiles": "C=C", "spin": "singlet"}], "run_times": ["search over shapes, conformers and spins, with the learned potential OrbMol-v2, 3 runs (4 to 10 atoms): 14 to 40 s each on 4 vCPUs (AMD EPYC).", "PBE0-D3(BJ) relaxations and vibrations, in the DFT code, 3 runs (4 to 10 atoms): 10 to 124 s each on 4 vCPUs (AMD EPYC).", "single points in four functionals, with PBE0's charges and bond orders, in the DFT code, 4 runs (4 to 10 atoms): 17 to 75 s each on 4 vCPUs (AMD EPYC).", "PBE0 single points without and with spin–orbit coupling, in the DFT code, 4 runs (4 to 10 atoms): 3 to 13 s each on 4 vCPUs (AMD EPYC).", "CCSD(T) in a triple-zeta basis, and MP2 in a quadruple-zeta one, in the DFT code, 2 runs (10 atoms): 28 to 39 s each on 8 vCPUs (AMD EPYC).", "CCSD(T) in a triple-zeta basis, and MP2 in a quadruple-zeta one, in the DFT code, 2 runs (4 to 6 atoms): 5 to 9 s each on 4 vCPUs (AMD EPYC).", "search for the saddle point, with the learned potential OrbMol-v2 (10 atoms): 70 s on 4 vCPUs (AMD EPYC).", "PBE0-D3(BJ) saddle search and vibrations, in the DFT code (10 atoms): 340 s on 4 vCPUs (AMD EPYC)."]}